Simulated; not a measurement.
{"formula": "LaHfSbO6", "space_group": "P312", "property": "effective masses", "method": {"name": "r²SCAN without spin–orbit coupling or phonons, as the bare bands' conductivity masses, averaged over each edge's carriers at 300 K", "program": "The DFT code and BoltzTraP2 26.3.1", "known_error": "We have no test on bands as narrow as its holes', whose masses depend strongly on the functional, and whose real carriers often hop as small polarons, while in our tests the electrons' masses of 12 semiconductors were 8% off HSE06's."}, "notes": ["A carrier's mass is the harmonic mean over directions.", "The distance to the next band is the least at one k-point, among the states within 0.1 eV of the edge.", "The remaining notes are on the crystal's structure and ground state.", "The gap in r²SCAN is typically 20 to 30% too narrow, by our tests."], "structure": {"cell": {"a": 5.394, "c": 5.153}, "sites": [["La", "1a", 0, 0, 0], ["Hf", "1d", "1/3", "2/3", 0.5], ["Sb", "1f", "2/3", "1/3", 0.5], ["O", "6l", 0.3747, 0.0131, 0.285]], "relaxed_in": "r²SCAN", "starting_structure": "a calculated one, made by putting other elements into a structure from the Materials Project or the Crystallography Open Database and relaxing it with the learned potential PET-OMat"}, "values": {"electron_mass_mₑ": 0.58, "electron_masses_by_direction_mₑ": {"in the ab plane": 0.52, "along c": 0.73}, "electron_density_of_states_mass_mₑ": 0.57, "effective_density_of_conduction_states_at_300_K_per_cm3": 1.1e+19, "conduction_bottom_at": "Γ", "distance_to_the_next_conduction_band_eV": 1.54, "hole_mass_mₑ": 8.0, "hole_masses_by_direction_mₑ": {"in the ab plane": 11, "along c": 5.2}, "hole_density_of_states_mass_mₑ": 20, "effective_density_of_valence_states_at_300_K_per_cm3": 2.2e+21, "valence_top_at": "M", "distance_to_the_next_valence_band_eV": 0.04}, "ground_state": {"method": "r²SCAN", "program": "dft", "energy_above_hull_meV_per_atom": 37, "magnetic_order": "none"}, "run_times": {"this_property": ["r²SCAN single point with band energies, 3 runs (9 atoms, 81 k-points): from 9 s (bands at 1 k-point) to 18 s (bands at 81 k-points) on 4 vCPUs (AMD EPYC), summing to 42 s.", "r²SCAN single point with band energies, 3 runs (9 atoms, 81 k-points): from 12 s to 18 s (both of those: bands at 320 k-points) on 16 vCPUs (AMD EPYC), summing to 44 s.", "BoltzTraP2, band interpolation and Boltzmann transport (9 atoms, 6 bands, 395 irreducible k-points): 8 s on 4 vCPUs (Intel Xeon).", "Together these used 15 vCPU-minutes."]}}